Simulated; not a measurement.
{"formula": "SrCa2BiP", "space_group": "P4/mmm", "property": "relaxed structure and formation energy", "method": {"name": "r²SCAN+rVV10", "program": "our DFT code"}, "notes": ["A learned potential took the relaxation's first steps, and DFT finished it. No distortion of lower symmetry was looked for, except any that an order of spins or orbitals brings, so the crystal may be unstable against one.", "The hull is built from a list of measured and predicted phases of these elements, in the same method. Most of those were relaxed by a learned potential and then loosely by DFT, which in a few left the potential's cell as it was.", "Without spin–orbit coupling, which lowers free atoms of Tl, Pb, Bi and Po, the cohesive energy is too high.", "Our list of phases has no other structure of this formula, so none was compared.", "Without spin–orbit coupling, the gap in r²SCAN+rVV10 of a compound of Pb, Bi or Po can be far wider than the real one, as it is in PbTe and Bi₂Te₃.", "With spin–orbit coupling a gap in r²SCAN+rVV10 is usually too narrow, so it needn't be nearer the real one than the gap without."], "caution": "Some of these results are doubtful; see the notes after them.", "values": {"formation_energy_eV_per_atom": -1.125, "energy_above_hull_meV_per_atom": 103, "cohesive_energy_eV_per_atom": 3.62, "band_gap_eV": 0.37, "gap_is_direct": true, "least_direct_gap_eV": 0.37, "density_g_per_cm3": 4.06, "volume_Å3_per_atom": 33.36, "magnetic_order": "none", "formation_energy_with_spin_orbit_eV_per_atom": -1.11, "band_gap_with_spin_orbit_eV": 0.0, "states_at_fermi_level_with_spin_orbit_per_eV_per_atom": null, "dimensions_of_bonding": 3, "is_polar": false, "nearest_neighbours_Å": {"Ca–P": 2.7, "Sr–P": 2.86, "Sr–Bi": 3.82}, "neighbours": {"Sr": "2 P at 2.86 Å (180° apart) and 4 Bi at 3.82 Å", "Ca": "2 P at 2.70 Å (180° apart), 4 Ca at 3.82 Å, 4 Sr at 3.93 Å and 4 Bi at 3.93 Å", "Bi": "4 Sr at 3.82 Å and 8 Ca at 3.93 Å [cuboctahedron]", "P": "4 Ca at 2.70 Å and 2 Sr at 2.86 Å [PCa₄Sr₂ octahedron]"}, "lowest_mixture_of_other_formulas": [{"formula": "Ca3BiP", "space_group": "Pnma", "share_of_atoms": 0.5, "formation_energy_eV_per_atom": -1.223, "structure_is_from": "OQMD"}, {"formula": "SrCa2P2", "space_group": "P-3m1", "share_of_atoms": 0.25, "formation_energy_eV_per_atom": -1.351, "structure_is_from": "Alexandria"}, {"formula": "Sr3Bi2", "space_group": "R-3", "share_of_atoms": 0.25, "formation_energy_eV_per_atom": -1.116, "structure_is_by_analogy": true}], "energy_above_that_mixture_meV_per_atom": 103}, "structure": {"cell": {"a": 5.4, "c": 5.719}, "sites": [["Sr", "1a", 0, 0, 0], ["Ca", "2e", 0, 0.5, 0.5], ["Bi", "1c", 0.5, 0.5, 0], ["P", "1b", 0, 0, 0.5]], "relaxed_in": "r²SCAN+rVV10", "before_relaxation": {"source": "a calculated one from the Alexandria database", "space_group": "P4/mmm", "cell": {"a": 5.44, "c": 5.761}, "sites": [["Sr", "1a", 0, 0, 0], ["Ca", "2e", 0, 0.5, 0.5], ["Bi", "1c", 0.5, 0.5, 0], ["P", "1b", 0, 0, 0.5]]}}, "notes_on_the_results": {"notes": ["The values with spin–orbit coupling rest on a further run, with no atom moved. All the others leave it out. In our tests on six compounds, our DFT code and VASP differed by 0.01 eV per atom on average in the coupling's effect on the formation energy. Its states at the Fermi level have no value with spin–orbit coupling, since the mesh of k-points doesn't resolve so few.", "With a gap as narrow as this crystal's, r²SCAN+rVV10 can put the wrong valley lowest, as it does in Ge.", "The formation energy is relative to fcc Sr (ferromagnetic in r²SCAN+rVV10, unlike the real metal; the moments lower that metal by about 8 meV per Sr atom), fcc Ca, rhombohedral Bi and black P (measured enthalpies usually start from red P or else from white P, which lies higher).", "No moments survive from a start with parallel spins.", "The band gap is direct, at Γ.", "With spin–orbit coupling any gap is at most 0.05 eV."], "on_the_method": {"known_error": "On compounds with a large volume per atom in our tests, it missed measured formation enthalpies by 0.06 eV per atom and volumes by 1.7% on average. Its competing phases and elements may have used any of our builds. Put on one zero, their energies agreed within 0.13 meV per atom in nine of ten, but about one magnetic run in fifty ended in another state."}}, "run_times": {"relaxation_and_ground_state": ["The learned potential PET-MAD, first guess at the structure, which DFT may not use (5 atoms): 12 s on 4 vCPUs (AMD EPYC).", "Our DFT code, r²SCAN+rVV10 single point, 5 runs (5 atoms): from 7 s (5×5×5 k-mesh, light settings) to 11 s (5×5×5 k-mesh, spin-polarised, light settings) on 4 vCPUs (AMD EPYC), summing to 43 s.", "Our DFT code, r²SCAN+rVV10 relaxation (5 atoms, 108 k-points, 4 steps): 12 s on 4 vCPUs (AMD EPYC).", "Our DFT code, r²SCAN+rVV10 single point with band energies, 2 runs (5 atoms, 128 k-points): 8 s (bands at 3 k-points) and 12 s (bands at 98 k-points) on 4 vCPUs (AMD EPYC).", "Our DFT code, r²SCAN+rVV10+SOC single point with band energies (5 atoms, 5×5×5 k-mesh, bands at 10 k-points): 17 s on 4 vCPUs (AMD EPYC).", "Our DFT code, r²SCAN+rVV10+SOC single point with density of states (5 atoms, 108 k-points, 864-point k-mesh for the density of states): 24 s on 16 vCPUs (AMD EPYC).", "Together these used 13 vCPU-minutes."]}}